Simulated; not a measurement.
{"formula": "C10H7O5W", "space_group": "P-1", "property": "band gap", "method": {"name": "HSE06, without phonons or spin–orbit coupling, but for the values that name the coupling", "program": "dft", "known_error": ""}, "notes": ["The change that spin–orbit coupling makes to the gap is from HSE06 made self-consistent with it.", "Coordinates of k are in the reciprocal axes of the conventional cell."], "structure": {"cell": {"a": 8.096, "b": 8.301, "c": 8.557, "alpha": 60.67, "beta": 71.16, "gamma": 78.7}, "sites": [["W", "2i", 0.0557, 0.086, 0.278], ["H", "2i", 0.1314, 0.7185, 0.2533], ["H", "2i", 0.1482, 0.037, 0.9314], ["H", "2i", 0.3178, 0.7565, 0.4403], ["H", "2i", 0.4027, 0.455, 0.3862], ["H", "2i", 0.3665, 0.3991, 0.2228], ["H", "2i", 0.4481, 0.0954, 0.2402], ["H", "2i", 0.431, 0.6674, 0.7152], ["C", "2i", 0.0332, 0.2822, 0.3523], ["C", "2i", 0.0732, 0.72, 0.8915], ["C", "2i", 0.1792, 0.0103, 0.6218], ["C", "2i", 0.198, 0.8406, 0.2088], ["C", "2i", 0.2041, 0.0075, 0.0418], ["C", "2i", 0.297, 0.8613, 0.3079], ["C", "2i", 0.3079, 0.1324, 0.0371], ["C", "2i", 0.3552, 0.315, 0.8764], ["C", "2i", 0.3647, 0.0406, 0.2033], ["C", "2i", 0.4623, 0.4372, 0.2614], ["O", "2i", 0.0266, 0.402, 0.3865], ["O", "2i", 0.1522, 0.6095, 0.9913], ["O", "2i", 0.2974, 0.3838, 0.7418], ["O", "2i", 0.3161, 0.0655, 0.5794], ["O", "2i", 0.474, 0.3907, 0.8955]], "relaxed_in": "r²SCAN+rVV10", "starting_structure": "a measured one from the Crystallography Open Database"}, "values": {"band_gap_eV": 2.82, "gap_type": "indirect, but nearly direct", "valence_top_at": "zone-boundary point k = (0.5, 0, 0)", "conduction_bottom_at": "zone-boundary point k = (0.5, 0.5, 0.5)", "least_direct_gap_eV": 2.83, "least_direct_gap_at": "Γ", "band_gap_with_spin_orbit_eV": 2.78, "least_direct_gap_with_spin_orbit_eV": 2.79}, "ground_state": {"method": "r²SCAN+rVV10", "program": "dft", "energy_above_hull_meV_per_atom": 356, "band_gap_eV": 2.18, "band_gap_with_spin_orbit_eV": 2.14, "magnetic_order": "none"}, "notes_on_the_results": {"notes": ["The remaining notes are on the crystal's structure and ground state.", "Its volume ends 6% smaller than in the measured structure from which it began. The calculation leaves out thermal and zero-point expansion."]}, "run_times": {"this_property": ["HSE06 single point with band energies (46 atoms, 3×3×3 k-mesh, bands at 7 k-points): 45 s on 32 vCPUs (Intel Xeon).", "HSE06 single point (46 atoms, 8 k-points): 9 s on 16 vCPUs (AMD EPYC).", "HSE06+SOC single point (46 atoms, 8 k-points): 64 s on 16 vCPUs (AMD EPYC).", "Together these used 43 vCPU-minutes."]}}